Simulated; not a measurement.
{"formula": "YPdSn3", "space_group": "Cmmm", "property": "plasma frequency and Fermi velocity", "method": {"name": "r²SCAN", "program": "The DFT code and BoltzTraP2 26.3.1", "known_error": "In our tests on 28 metals, its plasma frequencies missed the measured ones by 13% in the median and were mostly too high, most of all in the magnets Fe and FeSn, at 1.7 and 2.6 times the measured."}, "notes": ["BoltzTraP2 interpolated the bands from 398 irreducible k-points. The sums over the Fermi surface are at 300 K, without spin–orbit coupling. The plasma frequency is Drude's, unscreened. All electrons are taken to have one mean free path λ, which isn't calculated. Correlations that make electrons heavier are left out.", "The remaining notes are on the crystal's structure and ground state.", "r²SCAN puts grey tin, the reference for Sn, about 0.1 eV per atom too far below white tin, the metal (against the real difference in Mehl et al., arXiv:2010.07168). So a metal's formation energy can be about 0.1 eV too high for each Sn atom, as our fit to measured intermetallics also finds, with a wide scatter. That changes its energy above the hull only where elemental Sn is a competing phase."], "structure": {"cell": {"a": 4.544, "b": 24.497, "c": 4.439}, "sites": [["Y", "4i", 0, 0.1668, 0], ["Pd", "4j", 0, 0.3855, 0.5], ["Sn", "4i", 0, 0.4422, 0], ["Sn", "4j", 0, 0.0586, 0.5], ["Sn", "4j", 0, 0.2821, 0.5]], "relaxed_in": "r²SCAN", "starting_structure": "a guess, made by putting other elements into a known structure and scaling its cell"}, "values": {"plasma_frequency_eV": 3.85, "rms_fermi_velocity_1e5_m_per_s": 7.41, "resistivity_times_mean_free_path_1e-16_ohm_m2": 26.6, "lowest_plasma_frequency_eV": 2.09, "highest_plasma_frequency_eV": 4.51, "resistivity_times_mean_free_path_along_best_axis_1e-16_ohm_m2": 19.2, "resistivity_times_mean_free_path_along_worst_axis_1e-16_ohm_m2": 78.3}, "ground_state": {"method": "r²SCAN", "program": "dft", "energy_above_hull_meV_per_atom": 60, "magnetic_order": "none"}, "notes_on_the_results": {"notes": ["The plasma frequency is 4.51 eV along a, 4.44 along c and 2.09 along b, with a root mean square of 3.85. On their own k-mesh, these sums have 0.25 states per eV and atom at the Fermi level.", "The resistivity times λ is 19.2 × 10⁻¹⁶ Ω m² along a, 21.0 along c and 78.3 along b, with a harmonic mean of 26.6."]}, "run_times": {"this_property": ["r²SCAN single point with band energies, 5 runs (10 atoms, 243 k-points): from 6 s (bands at 68 k-points) to 31 s (bands at 320 k-points) on 16 vCPUs, summing to 83 s.", "BoltzTraP2, band interpolation and Boltzmann transport, 3 runs (10 atoms, 5 bands): from 4 s (68 irreducible k-points) to 5 s (160 irreducible k-points) on 4 vCPUs, summing to 13 s.", "Together these used 23 vCPU-minutes."]}}